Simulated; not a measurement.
{"series": "Capture at the levels of As_O in monoclinic HfO₂", "what_changes": "the charge", "about": "These values are gathered from the members' own records, and the series may have further members that aren't given here. A pair of members is compared in the methods that have both. The methods disagree on it if two put it in opposite orders, each by more than any stated margin, and it's otherwise too close to tell if one is within that margin. Signs are counted likewise. A percentage is null where the mean size is within the margin. Agreement between methods doesn't show that they're right.", "quantities": [{"quantity": "the level above the valence band, in eV", "methods_and_checks": ["DFT, in supercells of 120 to 224 sites, with the screened hybrid HSE06, r²SCAN with 1/ε∞ of exact exchange (DD-r²SCAN), the middle-range hybrid HISS and plain r²SCAN. Each has its own band edges and its own curves, along the line between the two charges' minima. A small v is a vacancy. HSE06's levels passed their lab check, missing 55 measured ones, mostly in Si, Ge and GaN, by 0.13 eV on average (10% of the gap), while HISS's and r²SCAN's failed it. HSE06's differences within a host missed by 0.14 eV, nearly their own mean size, its only three in oxides were about 0.4 eV too shallow, and no gate oxide or silicon nitride was checked."], "members": [{"member": "(+7/+6)", "note": "Its own record has further notes. In As_O(+7), As has left its site. In As_O(+6), As has left its site.", "HSE06": 2.14, "DD-r²SCAN": 2.57, "HISS": 2.79}, {"member": "(+4/+3)", "note": "It lies on site 1 of O's 2 kinds (4 Hf at a mean 2.20 Å in the crystal). +4 is never the stable charge. Its own record has further notes. In As_O(+4), As has left its site. In As_O(+3), As has left its site.", "HSE06": 1.48, "DD-r²SCAN": 1.92, "HISS": 1.96, "r²SCAN": 0.82}, {"member": "(+2/+1)", "note": "Its own record has further notes. In As_O(+2), As has left its site. In As_O(+1), As has left its site.", "HSE06": 2.74, "DD-r²SCAN": 3.19, "HISS": 3.28, "r²SCAN": 2.02}, {"member": "(+1/0)", "note": "Its own record has further notes. In As_O(+1), As has left its site.", "HSE06": 3.63, "DD-r²SCAN": 3.97, "HISS": 4.22, "r²SCAN": 2.74}, {"member": "(0/-1)", "HSE06": 3.47, "DD-r²SCAN": 3.94, "HISS": 4.08, "r²SCAN": 2.74}]}, {"quantity": "the mean of the two charges' relaxation energies, in eV", "methods_and_checks": ["DFT, in supercells of 120 to 224 sites, with the screened hybrid HSE06, r²SCAN with 1/ε∞ of exact exchange (DD-r²SCAN), the middle-range hybrid HISS and plain r²SCAN. Each has its own band edges and its own curves, along the line between the two charges' minima. A small v is a vacancy. These missed their lab check: 20 in HSE06, mostly in GaN, were too large by 0.17 eV on average (53% of their mean), as an offset and not a factor, though changes within a host were good to 28%."], "members": [{"member": "(+7/+6)", "note": "Its own record has further notes. In As_O(+7), As has left its site. In As_O(+6), As has left its site.", "HSE06": 2.26, "DD-r²SCAN": 2.4, "HISS": 2.5}, {"member": "(+4/+3)", "note": "It lies on site 1 of O's 2 kinds (4 Hf at a mean 2.20 Å in the crystal). +4 is never the stable charge. Its own record has further notes. In As_O(+4), As has left its site. In As_O(+3), As has left its site.", "HSE06": 0.91, "DD-r²SCAN": 0.94, "HISS": 0.98, "r²SCAN": 0.84}, {"member": "(+2/+1)", "note": "Its own record has further notes. In As_O(+2), As has left its site. In As_O(+1), As has left its site.", "HSE06": 0.93, "DD-r²SCAN": 0.95, "HISS": 0.99, "r²SCAN": 0.87}, {"member": "(+1/0)", "note": "Its own record has further notes. In As_O(+1), As has left its site.", "HSE06": 1.72, "DD-r²SCAN": 1.84, "HISS": 1.9}, {"member": "(0/-1)", "HSE06": 0.94, "DD-r²SCAN": 0.96, "HISS": 0.99, "r²SCAN": 0.88}]}, {"quantity": "the classical barrier to capturing an electron, in eV, where the level is in the gap and the curves give one under 2.5", "methods_and_checks": ["DFT, in supercells of 120 to 224 sites, with the screened hybrid HSE06, r²SCAN with 1/ε∞ of exact exchange (DD-r²SCAN), the middle-range hybrid HISS and plain r²SCAN. Each has its own band edges and its own curves, along the line between the two charges' minima. A small v is a vacancy. These missed their lab check: half of 16 in HSE06 were 0.12 to 2.3 eV where the measured activation energy is under 0.09, so a high one doesn't show that the real capture is slow."], "members": [{"member": "(+7/+6)", "note": "Its own record has further notes. In As_O(+7), As has left its site. In As_O(+6), As has left its site. HSE06's is 0.2 to 0.8, by where the extension begins. DD-r²SCAN's and HISS's rest on an extended curve. In HSE06 the range of the electron's barrier includes an extension from a point at which two orbitals seem to mix, which tends to be too high."}, {"member": "(+4/+3)", "note": "It lies on site 1 of O's 2 kinds (4 Hf at a mean 2.20 Å in the crystal). +4 is never the stable charge. Its own record has further notes. In As_O(+4), As has left its site. In As_O(+3), As has left its site. HSE06's is over 2.5."}, {"member": "(+2/+1)", "note": "Its own record has further notes. In As_O(+2), As has left its site. In As_O(+1), As has left its site."}, {"member": "(+1/0)", "note": "Its own record has further notes. In As_O(+1), As has left its site. HSE06's, DD-r²SCAN's, HISS's and r²SCAN's rest on an extended curve.", "HSE06": 0.03, "HISS": 0.05, "r²SCAN": 0.01}, {"member": "(0/-1)"}]}, {"quantity": "the classical barrier to capturing a hole, in eV, where the level is in the gap and the curves give one under 2.5", "methods_and_checks": ["DFT, in supercells of 120 to 224 sites, with the screened hybrid HSE06, r²SCAN with 1/ε∞ of exact exchange (DD-r²SCAN), the middle-range hybrid HISS and plain r²SCAN. Each has its own band edges and its own curves, along the line between the two charges' minima. A small v is a vacancy. These missed their lab check: half of 16 in HSE06 were 0.12 to 2.3 eV where the measured activation energy is under 0.09, so a high one doesn't show that the real capture is slow."], "members": [{"member": "(+7/+6)", "note": "Its own record has further notes. In As_O(+7), As has left its site. In As_O(+6), As has left its site.", "HSE06": 0.0, "DD-r²SCAN": 0.01, "HISS": 0.01}, {"member": "(+4/+3)", "note": "It lies on site 1 of O's 2 kinds (4 Hf at a mean 2.20 Å in the crystal). +4 is never the stable charge. Its own record has further notes. In As_O(+4), As has left its site. In As_O(+3), As has left its site.", "r²SCAN": 0.0}, {"member": "(+2/+1)", "note": "Its own record has further notes. In As_O(+2), As has left its site. In As_O(+1), As has left its site."}, {"member": "(+1/0)", "note": "Its own record has further notes. In As_O(+1), As has left its site."}, {"member": "(0/-1)", "note": "HSE06's and r²SCAN's rest on an extended curve."}]}]}